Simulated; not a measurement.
{"formula": "Pd8InGe2", "space_group": "Immm", "property": "electric field gradients and quadrupole couplings", "method": {"name": "r²SCAN", "program": "our DFT code", "known_error": "In our tests on 74 crystals, 83 quadrupole couplings of various elements lay typically 10% from the measured ones, and within 25% four times in five, though small ones can be far off."}, "notes": ["The gradients are for atoms at rest. Vzz is the tensor's principal value of largest size. A coupling is the size of eQVzz/h, for the isotope's tabulated quadrupole moment Q (Stone, IAEA, INDC(NDS)-0833, 2021). A site's number counts its element's sites in the structure's order.", "Spin–orbit coupling is left out, which can move the gradients at and beside In. In our tests it moved some heavy elements' by next to nothing, and Bi's in Bi₂Se₃ by over half."], "caution": "Some of these results are doubtful; see the notes after them.", "values": {"sites": {"Pd1": {"Vzz_1e21_V_per_m2": -1.34, "asymmetry": 0.28, "isotope": "105Pd", "quadrupole_coupling_size_MHz": 21.4, "highest_NQR_line_MHz": 6.33}, "Pd2": {"Vzz_1e21_V_per_m2": -4.64, "asymmetry": 0.27, "isotope": "105Pd", "quadrupole_coupling_size_MHz": 74.0, "highest_NQR_line_MHz": 21.9}, "Pd3": {"Vzz_1e21_V_per_m2": 2.95, "asymmetry": 0.44, "isotope": "105Pd", "quadrupole_coupling_size_MHz": 47.1, "highest_NQR_line_MHz": 13.7}, "In": {"Vzz_1e21_V_per_m2": 2.81, "asymmetry": 0.38, "Vzz_axis": "along b", "isotope": "115In", "quadrupole_coupling_size_MHz": 52.4, "highest_NQR_line_MHz": 8.62}, "Ge": {"Vzz_1e21_V_per_m2": 4.65, "asymmetry": 0.3, "isotope": "73Ge", "quadrupole_coupling_size_MHz": 22.0, "highest_NQR_line_MHz": 3.64}}}, "structure": {"cell": {"a": 3.999, "b": 7.031, "c": 12.185}, "sites": [["Pd", "4g", 0, 0.3034, 0], ["Pd", "4i", 0, 0, 0.1494], ["Pd", "8l", 0, 0.2204, 0.3343], ["In", "2b", 0, 0.5, 0.5], ["Ge", "4j", 0.5, 0, 0.3196]], "relaxed_in": "r²SCAN", "starting_structure": "a calculated one from the Alexandria database"}, "ground_state": {"method": "r²SCAN", "program": "our DFT code", "energy_above_hull_meV_per_atom": 33, "magnetic_order": "none"}, "notes_on_the_results": {"notes": ["By Löwdin's projections, In's p orbital along the axis of Vzz holds 0.73 electrons, and the two across it 0.69 each on average. These counts move charge from anions to cations, so they compare only between sites with like neighbours, and to about 0.03 electron. In our tests an imbalance of under 0.2 electron followed the gradient poorly.", "The gradient at Pd1, Pd2 and Pd3 is what is left of large parts that cancel. In our repeats of gradients over 0.3 × 10²¹ V/m² that passed our other checks, our DFT code's and VASP's sizes differed by over a quarter at 3 of 36 sites of Pd and 12 of 55 of Pt.", "At Pd1, Pd2, Pd3 and Ge, a coarser mesh of k-points may change the gradient by up to a quarter, or by 0.04 × 10²¹ V/m² where it is small."]}, "run_times": {"this_property": ["Our DFT code, r²SCAN single point with electric field gradients (11 atoms, 1,080 k-points): 10 s on 16 vCPUs (AMD EPYC).", "Our DFT code, r²SCAN single point with electric field gradients (11 atoms, 540 k-points): 31 s on 4 vCPUs (AMD EPYC).", "Our DFT code, r²SCAN single point (11 atoms, 540 k-points): 51 s on 4 vCPUs (AMD EPYC).", "Together these used 8.1 vCPU-minutes."]}}